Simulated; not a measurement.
{"formula": "AgPI3", "space_group": "P-1", "property": "electric field gradients and quadrupole couplings", "method": {"name": "r²SCAN+rVV10", "program": "dft", "known_error": "In our tests on 74 crystals, 83 quadrupole couplings of various elements lay typically 10% from the measured ones, and within 25% four times in five, though small ones can be far off."}, "notes": ["The gradients are for atoms at rest. Vzz is the tensor's principal value of largest size. A coupling is the size of eQVzz/h, for the isotope's tabulated quadrupole moment Q (Stone, IAEA, INDC(NDS)-0833, 2021). A site's number counts its element's sites in the structure's order.", "Spin–orbit coupling is left out, which can move the gradients at and beside I. In our tests it moved some heavy elements' by next to nothing, and Bi's in Bi₂Se₃ by over half.", "The remaining notes are on the crystal's structure and ground state.", "r²SCAN+rVV10 puts Cu's and Ag's filled d levels too high, so such a compound's gap is typically 1 to 2 eV too narrow, and can close."], "caution": "The crystal's structure or ground state is in some doubt; see the notes after the results.", "values": {"sites": {"Ag": {"Vzz_1e21_V_per_m2": 5.73, "asymmetry": 0.42}, "P": {"Vzz_1e21_V_per_m2": -9.93, "asymmetry": 0.4}, "I1": {"Vzz_1e21_V_per_m2": -25.9, "asymmetry": 0.76, "Vzz_axis": "at 77° to its shortest bond (to Ag)", "isotope": "127I", "quadrupole_coupling_size_MHz": 430, "highest_NQR_line_MHz": 118}, "I2": {"Vzz_1e21_V_per_m2": 97.4, "asymmetry": 0.06, "Vzz_axis": "towards a neighbouring P", "isotope": "127I", "quadrupole_coupling_size_MHz": 1620, "highest_NQR_line_MHz": 486}, "I3": {"Vzz_1e21_V_per_m2": 87.6, "asymmetry": 0.23, "Vzz_axis": "towards a neighbouring P", "isotope": "127I", "quadrupole_coupling_size_MHz": 1458, "highest_NQR_line_MHz": 433}}}, "structure": {"cell": {"a": 4.538, "b": 9.109, "c": 10.08, "alpha": 68.35, "beta": 72.46, "gamma": 76.98}, "sites": [["Ag", "2i", 0.2163, 0.1033, 0.4895], ["P", "2i", 0.256, 0.5013, 0.0715], ["I", "2i", 0.3942, 0.8786, 0.3354], ["I", "2i", 0.1427, 0.7929, 0.9969], ["I", "2i", 0.4045, 0.4239, 0.3111]], "relaxed_in": "r²SCAN+rVV10", "starting_structure": "a calculated one from the Alexandria database"}, "ground_state": {"method": "r²SCAN+rVV10", "program": "dft", "energy_above_hull_meV_per_atom": 50, "magnetic_order": "none"}, "notes_on_the_results": {"notes": ["By Löwdin's projections, I1's p orbital along the axis of Vzz holds 1.91 electrons, and the two across it 1.77 each on average; I2's p orbital along the axis of Vzz holds 1.21 electrons, and the two across it 1.92 each on average; I3's p orbital along the axis of Vzz holds 1.25 electrons, and the two across it 1.90 each on average. These counts move charge from anions to cations, so they compare only between sites with like neighbours, and to about 0.03 electron. In our tests such counts followed large changes of a gradient, but not always those of about 10%.", "The remaining notes are on the crystal's structure and ground state.", "The crystal's relaxation moved far from the starting structure."]}, "run_times": {"this_property": ["r²SCAN+rVV10 single point with electric field gradients (10 atoms, 112 k-points): 27 s on 16 vCPUs (Intel Xeon).", "r²SCAN+rVV10 single point (10 atoms, 112 k-points): 32 s on 16 vCPUs (Intel Xeon).", "Together these used 16 vCPU-minutes."]}}